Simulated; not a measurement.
{"series": "recombinative desorption, as the site changes (reaction: H* + Cl* → HCl(g); crystal: Ge; face: (001)-2×1; cover of the other sites: none; site's atoms: Ge and Sn)", "what_changes": "the site", "about": "These values are gathered from the members' own records, and the series may have further members that aren't given here. A pair of members is compared in the methods that have both. The methods disagree on it if two put it in opposite orders, each by more than any stated margin, and it's otherwise too close to tell if one is within that margin. Signs are counted likewise. A percentage is null where the mean size is within the margin. Agreement between methods doesn't show that they're right.", "quantities": [{"quantity": "the barrier from the lowest earlier minimum on the surface to the saddle, in eV", "methods_and_checks": ["Plane-wave PAW DFT on slabs in the DFT code, with no zero-point terms. A learned potential proposed the structures, r²SCAN+rVV10 converged them, and any other method is a single point on those. This sort of step missed our check against measurements. Against 6 measured barriers to the desorption of H₂ from Si, Ge and diamond, and of HCl and HBr from Ge, with zero-point terms added and the lowest of our mechanisms for each, r²SCAN+rVV10 was off by 0.33 eV on average (15% of their mean size), and too high in 4. On the same structures the error was 0.34 eV (15%) in HSE06-D3(BJ), 0.43 eV (19%) in rev-vdW-DF2, 0.49 eV (21%) in RPBE. Of 8 differences over 0.3 eV between those cases, r²SCAN+rVV10 had the right sign in 8, and was off by 0.63 eV (39%) on average. Most of the references rest on desorption peaks with an assumed prefactor, and are uncertain by about 15%. The largest misses, on diamond, are each for one mechanism. RPBE has no dispersion term, so can put a state that dispersion binds, as it does a large adsorbed molecule, far too high. The methods' agreement is therefore also counted without it."], "members": [{"member": "at neighbouring atoms of two dimers in one row (Ge–H and Sn–Cl)", "note": "Its own record lists a doubt. Its saddle is very loose, or another motion's.", "r²SCAN+rVV10": 1.39, "HSE06-D3(BJ)": 1.31, "rev-vdW-DF2": 1.13, "RPBE": 1.11}, {"member": "at the two atoms of one dimer (Ge–H and Sn–Cl)", "r²SCAN+rVV10": 1.6, "HSE06-D3(BJ)": 1.61, "rev-vdW-DF2": 1.35, "RPBE": 1.41}], "agreement": {"margin": 0.03, "all methods but RPBE": {"on_each_member's_sign": {"agree": 2, "disagree": 0}, "on_each_pair's_order": {"agree": 1, "disagree": 0}}, "all methods": {"on_each_member's_sign": {"agree": 2, "disagree": 0}, "on_each_pair's_order": {"agree": 1, "disagree": 0}}, "HSE06-D3(BJ) against r²SCAN+rVV10": {"on_each_member's_sign": {"agree": 2, "disagree": 0}, "on_each_pair's_order": {"agree": 1, "disagree": 0}, "mean_difference": -0.035, "mean_absolute_difference_as_percent_of_the_mean_size": 3.0, "mean_absolute_difference_in_changes_between_members_as_percent_of_their_mean_size": 42.9}, "rev-vdW-DF2 against r²SCAN+rVV10": {"on_each_member's_sign": {"agree": 2, "disagree": 0}, "on_each_pair's_order": {"agree": 1, "disagree": 0}, "mean_difference": -0.255, "mean_absolute_difference_as_percent_of_the_mean_size": 17.1, "mean_absolute_difference_in_changes_between_members_as_percent_of_their_mean_size": 4.8}, "RPBE against r²SCAN+rVV10": {"on_each_member's_sign": {"agree": 2, "disagree": 0}, "on_each_pair's_order": {"agree": 1, "disagree": 0}, "mean_difference": -0.235, "mean_absolute_difference_as_percent_of_the_mean_size": 15.7, "mean_absolute_difference_in_changes_between_members_as_percent_of_their_mean_size": 42.9}}}, {"quantity": "the largest rise on the whole way from the reactants to the products, any desorption included, in eV", "methods_and_checks": ["Plane-wave PAW DFT on slabs in the DFT code, with no zero-point terms. A learned potential proposed the structures, r²SCAN+rVV10 converged them, and any other method is a single point on those. This sort of step missed our check against measurements. Against 6 measured barriers to the desorption of H₂ from Si, Ge and diamond, and of HCl and HBr from Ge, with zero-point terms added and the lowest of our mechanisms for each, r²SCAN+rVV10 was off by 0.33 eV on average (15% of their mean size), and too high in 4. On the same structures the error was 0.34 eV (15%) in HSE06-D3(BJ), 0.43 eV (19%) in rev-vdW-DF2, 0.49 eV (21%) in RPBE. Of 8 differences over 0.3 eV between those cases, r²SCAN+rVV10 had the right sign in 8, and was off by 0.63 eV (39%) on average. Most of the references rest on desorption peaks with an assumed prefactor, and are uncertain by about 15%. The largest misses, on diamond, are each for one mechanism. RPBE has no dispersion term, so can put a state that dispersion binds, as it does a large adsorbed molecule, far too high. The methods' agreement is therefore also counted without it."], "members": [{"member": "at neighbouring atoms of two dimers in one row (Ge–H and Sn–Cl)", "note": "Its own record lists a doubt.", "r²SCAN+rVV10": 1.66, "HSE06-D3(BJ)": 1.58, "rev-vdW-DF2": 1.31, "RPBE": 1.11}, {"member": "at the two atoms of one dimer (Ge–H and Sn–Cl)", "r²SCAN+rVV10": 1.79, "HSE06-D3(BJ)": 1.72, "rev-vdW-DF2": 1.4, "RPBE": 1.41}], "agreement": {"margin": 0.03, "all methods but RPBE": {"on_each_member's_sign": {"agree": 2, "disagree": 0}, "on_each_pair's_order": {"agree": 1, "disagree": 0}}, "all methods": {"on_each_member's_sign": {"agree": 2, "disagree": 0}, "on_each_pair's_order": {"agree": 1, "disagree": 0}}, "HSE06-D3(BJ) against r²SCAN+rVV10": {"on_each_member's_sign": {"agree": 2, "disagree": 0}, "on_each_pair's_order": {"agree": 1, "disagree": 0}, "mean_difference": -0.075, "mean_absolute_difference_as_percent_of_the_mean_size": 4.3, "mean_absolute_difference_in_changes_between_members_as_percent_of_their_mean_size": 7.7}, "rev-vdW-DF2 against r²SCAN+rVV10": {"on_each_member's_sign": {"agree": 2, "disagree": 0}, "on_each_pair's_order": {"agree": 1, "disagree": 0}, "mean_difference": -0.37, "mean_absolute_difference_as_percent_of_the_mean_size": 21.4, "mean_absolute_difference_in_changes_between_members_as_percent_of_their_mean_size": 30.8}, "RPBE against r²SCAN+rVV10": {"on_each_member's_sign": {"agree": 2, "disagree": 0}, "on_each_pair's_order": {"agree": 1, "disagree": 0}, "mean_difference": -0.465, "mean_absolute_difference_as_percent_of_the_mean_size": 27.0, "mean_absolute_difference_in_changes_between_members_as_percent_of_their_mean_size": 130.8}}}, {"quantity": "the reaction energy, in eV", "methods_and_checks": ["Plane-wave PAW DFT on slabs in the DFT code, with no zero-point terms. A learned potential proposed the structures, r²SCAN+rVV10 converged them, and any other method is a single point on those. This sort of step missed our check against measurements. Against 6 measured barriers to the desorption of H₂ from Si, Ge and diamond, and of HCl and HBr from Ge, with zero-point terms added and the lowest of our mechanisms for each, r²SCAN+rVV10 was off by 0.33 eV on average (15% of their mean size), and too high in 4. On the same structures the error was 0.34 eV (15%) in HSE06-D3(BJ), 0.43 eV (19%) in rev-vdW-DF2, 0.49 eV (21%) in RPBE. Of 8 differences over 0.3 eV between those cases, r²SCAN+rVV10 had the right sign in 8, and was off by 0.63 eV (39%) on average. Most of the references rest on desorption peaks with an assumed prefactor, and are uncertain by about 15%. The largest misses, on diamond, are each for one mechanism. RPBE has no dispersion term, so can put a state that dispersion binds, as it does a large adsorbed molecule, far too high. The methods' agreement is therefore also counted without it."], "members": [{"member": "at neighbouring atoms of two dimers in one row (Ge–H and Sn–Cl)", "note": "Its own record lists a doubt.", "r²SCAN+rVV10": 1.66, "HSE06-D3(BJ)": 1.58, "rev-vdW-DF2": 1.31, "RPBE": 1.03}, {"member": "at the two atoms of one dimer (Ge–H and Sn–Cl)", "r²SCAN+rVV10": 1.79, "HSE06-D3(BJ)": 1.72, "rev-vdW-DF2": 1.4, "RPBE": 1.14}], "agreement": {"margin": 0.03, "all methods but RPBE": {"on_each_member's_sign": {"agree": 2, "disagree": 0}, "on_each_pair's_order": {"agree": 1, "disagree": 0}}, "all methods": {"on_each_member's_sign": {"agree": 2, "disagree": 0}, "on_each_pair's_order": {"agree": 1, "disagree": 0}}, "HSE06-D3(BJ) against r²SCAN+rVV10": {"on_each_member's_sign": {"agree": 2, "disagree": 0}, "on_each_pair's_order": {"agree": 1, "disagree": 0}, "mean_difference": -0.075, "mean_absolute_difference_as_percent_of_the_mean_size": 4.3, "mean_absolute_difference_in_changes_between_members_as_percent_of_their_mean_size": 7.7}, "rev-vdW-DF2 against r²SCAN+rVV10": {"on_each_member's_sign": {"agree": 2, "disagree": 0}, "on_each_pair's_order": {"agree": 1, "disagree": 0}, "mean_difference": -0.37, "mean_absolute_difference_as_percent_of_the_mean_size": 21.4, "mean_absolute_difference_in_changes_between_members_as_percent_of_their_mean_size": 30.8}, "RPBE against r²SCAN+rVV10": {"on_each_member's_sign": {"agree": 2, "disagree": 0}, "on_each_pair's_order": {"agree": 1, "disagree": 0}, "mean_difference": -0.64, "mean_absolute_difference_as_percent_of_the_mean_size": 37.1, "mean_absolute_difference_in_changes_between_members_as_percent_of_their_mean_size": 15.4}}}]}